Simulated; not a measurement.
{"formula": "Cs3LaSb2Te6", "space_group": "C2/m", "property": "electric field gradients and quadrupole couplings", "method": {"name": "r²SCAN+rVV10", "program": "dft", "known_error": "In our tests on 74 crystals, 83 quadrupole couplings of various elements lay typically 10% from the measured ones, and within 25% four times in five, though small ones can be far off."}, "notes": ["The gradients are for atoms at rest. Vzz is the tensor's principal value of largest size. A coupling is the size of eQVzz/h, for the isotope's tabulated quadrupole moment Q (Stone, IAEA, INDC(NDS)-0833, 2021). A site's number counts its element's sites in the structure's order.", "Spin–orbit coupling is left out, which can move the gradients at and beside Sb and Te. In our tests it moved some heavy elements' by next to nothing, and Bi's in Bi₂Se₃ by over half.", "The remaining notes are on the crystal's structure and ground state.", "The gap in r²SCAN+rVV10 is typically 20 to 30% too narrow, by our tests.", "With spin–orbit coupling a gap in r²SCAN+rVV10 is usually too narrow, so it needn't be nearer the real one than the gap without."], "structure": {"cell": {"a": 7.946, "b": 13.761, "c": 9.244, "beta": 106.68}, "sites": [["Cs", "2a", 0, 0, 0], ["Cs", "4g", 0, 0.338, 0], ["La", "2d", 0, 0.5, 0.5], ["Sb", "4h", 0, 0.1671, 0.5], ["Te", "4i", 0.2173, 0, 0.6907], ["Te", "8j", 0.2378, 0.3269, 0.6931]], "relaxed_in": "r²SCAN+rVV10", "starting_structure": "a calculated one from the Alexandria database"}, "values": {"sites": {"Cs1": {"Vzz_1e21_V_per_m2": -10.5, "asymmetry": 0.04, "isotope": "133Cs", "quadrupole_coupling_size_MHz": 0.872, "highest_NQR_line_MHz": 0.187}, "Cs2": {"Vzz_1e21_V_per_m2": -10.0, "asymmetry": 0.03, "isotope": "133Cs", "quadrupole_coupling_size_MHz": 0.831, "highest_NQR_line_MHz": 0.178}, "La": {"Vzz_1e21_V_per_m2": 4.37, "asymmetry": 0.14, "isotope": "139La", "quadrupole_coupling_size_MHz": 21.8, "highest_NQR_line_MHz": 4.66}, "Sb": {"Vzz_1e21_V_per_m2": -1.87, "asymmetry": 0.01, "Vzz_axis": "at 56° to its shortest bond (to Te)", "isotope": "121Sb", "quadrupole_coupling_size_MHz": 24.5, "highest_NQR_line_MHz": 7.35}, "Te1": {"Vzz_1e21_V_per_m2": -26.5, "asymmetry": 0.3}, "Te2": {"Vzz_1e21_V_per_m2": -26.3, "asymmetry": 0.24}}}, "ground_state": {"method": "r²SCAN+rVV10", "program": "dft", "energy_above_hull_meV_per_atom": 25, "magnetic_order": "none"}, "notes_on_the_results": {"notes": ["By Löwdin's projections, Sb's p orbital along the axis of Vzz holds 0.87 electrons, and the two across it 0.85 each on average. These counts move charge from anions to cations, so they compare only between sites with like neighbours, and to about 0.03 electron. In our tests an imbalance of under 0.2 electron followed the gradient poorly."]}, "run_times": {"this_property": ["r²SCAN+rVV10 single point with electric field gradients (12 atoms, 100 k-points): 46 s on 16 vCPUs (Intel Xeon).", "r²SCAN+rVV10 single point (12 atoms, 100 k-points): 28 s on 16 vCPUs (Intel Xeon).", "Together these used 20 vCPU-minutes."]}}